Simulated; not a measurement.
{"formula": "Pb2HgCrO6", "space_group": "P-1", "property": "refractive index and optical absorption", "method": {"name": "r²SCAN+rVV10 by independent particles, moved to HSE06's gap, without excitons, local fields, phonons or spin–orbit coupling", "program": "dft", "known_error": "In our tests on 54 crystals with direct gaps over 1.2 eV, it missed the refractive index measured below the gap by 3% on average, while Abbe numbers were about a quarter too high, and absorption near the edge was often only half the measured."}, "notes": ["Local fields would lower the index and the absorption most for light polarised perpendicular to its layers. In our tests on four layered semiconductors, that index less the one within the layers was 0.2 to 0.6 too high, so a large birefringence may be half the real one, and a small one many times too small or of the wrong sign. If p, d or f levels of Pb and Hg form a band edge, spin–orbit coupling mixes them, which can brighten a weak or forbidden transition, though not one that parity forbids, and can shrink the spread between polarisations.", "The chromate ion also absorbs light below this gap, by an excitation within the ion, so the gap is no edge of absorption. The onsets and the Abbe number are then too high, and the index too low.", "The onsets share the error of HSE06's gap. We have no test on chromates, and in our tests on 35 oxides of other early transition metals with wide gaps, HSE06 lay 1.0 eV above the measured edge of absorption on average.", "Coordinates of k are in the reciprocal axes of the conventional cell.", "The remaining notes are on the crystal's structure and ground state.", "The gap in r²SCAN+rVV10 is typically 20 to 30% too narrow, by our tests."], "values": {"refractive_index_at_long_wavelengths": 2.3, "electronic_permittivity": 5.27, "refractive_index_at_589_nm": 2.44, "refractive_index_at_589_nm_by_polarisation": {"at 35° from b": 2.36, "at 15° from c": 2.38, "at 21° from a": 2.58}, "birefringence_at_long_wavelengths": 0.167, "birefringence_at_589_nm": 0.226, "abbe_number": 9.5, "onset_of_direct_absorption_at_1_per_μm_eV": 2.91, "onset_above_band_gap_eV": 0.15, "onset_of_direct_absorption_at_10_per_μm_eV": 3.1, "direct_absorption_at_589_nm_per_μm": 0, "efficiency_of_an_ideal_solar_cell_0.5_μm_thick_by_direct_absorption_percent": 5.9}, "structure": {"cell": {"a": 6.474, "b": 7.152, "c": 7.609, "alpha": 91.83, "beta": 92.36, "gamma": 111.58}, "sites": [["Pb", "2i", 0.1787, 0.2487, 0.3932], ["Pb", "2i", 0.221, 0.2453, 0.8657], ["Hg", "2i", 0.3134, 0.7999, 0.3669], ["Cr", "2i", 0.2995, 0.7351, 0.8519], ["O", "2i", 0.0537, 0.8906, 0.3678], ["O", "2i", 0.1622, 0.8898, 0.8701], ["O", "2i", 0.1584, 0.5501, 0.7097], ["O", "2i", 0.326, 0.6379, 0.0395], ["O", "2i", 0.4181, 0.2735, 0.625], ["O", "2i", 0.45, 0.1482, 0.2163]], "relaxed_in": "r²SCAN+rVV10", "starting_structure": "a measured one from the Crystallography Open Database"}, "ground_state": {"method": "r²SCAN+rVV10", "program": "dft", "energy_above_hull_meV_per_atom": 0, "magnetic_order": "none"}, "notes_on_the_results": {"notes": ["Every transition is moved up by 0.78 eV, which makes the least direct gap 2.78 eV, as in HSE06. That is also its band gap, to within 0.02 eV.", "The transition across r²SCAN+rVV10's least direct gap, at the zone-boundary point k = (0.5, −0.5, 0), is weak: its Kane energy 2|p|²/m is 0.09 eV, as a mean over polarisations. The first transition at that point whose mean Kane energy is 1 eV or more lies 2.37 eV higher.", "Some polarisation reaches 1 per μm at 2.80 eV, and at 3.03 eV all of them do, a spread of 0.23 eV. The first polarisation lies at 44° from b and the last at 37° from b, 72° apart.", "Up to 10 eV, the mean ε₂, smoothed by 0.1 eV, has peaks of 3.9 at 3.3 eV, 4.7 at 4.6 eV and 7.3 at 7.6 eV.", "Sunlight (AM1.5G) offers 3.4 mA/cm² above the band gap of 2.76 eV, of which a film 500 nm thick on a mirror, with no reflection at its front, absorbs 2.6. With only the radiative loss of a perfect absorber with that gap, a film's efficiency would be 5.9%."]}, "run_times": {"this_property": ["HSE06 single point with band energies (20 atoms, 36 k-points, bands at 8 k-points): 50 s on 16 vCPUs (AMD EPYC).", "r²SCAN+rVV10 single point with independent-particle optics, 2 runs (20 atoms, 60 k-points): 32 s (1 k-point for the optics, 41 empty bands) and 6.7 min (77 empty bands, k·p interpolation between the k-points) on 16 vCPUs (AMD EPYC).", "Together these used 2.2 vCPU-hours."]}}